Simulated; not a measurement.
{"formula": "EuMnO3", "space_group": "Pnma", "property": "the elastic constants, and the bulk, shear and Young's moduli", "method": {"name": "small strains, starting from the crystal as relaxed in rev-vdW-DF2", "program": "VASP 6.6.1", "run_in": "rev-vdW-DF2", "as_run": ["VASP strained the relaxed crystal, in rev-vdW-DF2."], "in_general": "The cell is strained slightly along each independent direction, its atoms are relaxed, and the elastic constants are read from the stresses, in the ground state's own method and magnetic order. The moduli are Hill's means for a dense polycrystal at 0 K. They say how a perfect crystal gives at first, and nothing of when it yields or breaks. Our DFT code, VASP or ABINIT gives the forces and stresses, and our own scripts fit the constants to them. Outside our DFT code they also relax the atoms, and they correct VASP's stress for its cutoff.", "caveats": ["The ground state's runs didn't search the filling of the open d or f shell, so a state of lower energy, perhaps with a gap, may have been missed."]}, "notes": ["VASP strained the relaxed crystal, in rev-vdW-DF2."], "structure": {"cell": {"a": 5.401, "b": 7.621, "c": 5.393}, "sites": [["Eu", "4c", 0.0329, 0.25, 0.494], ["Mn", "4a", 0, 0, 0], ["O", "4c", 0.4917, 0.25, 0.564], ["O", "8d", 0.2176, 0.5338, 0.7175]], "relaxed_in": "rev-vdW-DF2", "starting_structure": "a measured one from the Crystallography Open Database"}, "values": {"bulk_modulus_in_GPa": null, "shear_modulus_in_GPa": null, "Young's_modulus_in_GPa": null}, "notes_on_the_results": {"notes": ["Stiffness: no result. A strained cell's calculation didn't finish."]}, "run_times": {"this_calculation": ["The learned potential PET-OMat, finite-difference Hessian to precondition DFT's relaxation (20 atoms): 17 s on 4 vCPUs (Intel Xeon).", "VASP, rev-vdW-DF2 relaxation in a fixed cell for the elastic constants, unfinished (20 atoms, 968 k-points, spin-polarised): 5.0 h on 32 vCPUs (Intel Xeon).", "Together these used 160 vCPU-hours."]}}